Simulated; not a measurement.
{"title": "Diffusion of Cd through MoP, by Mo vacancies", "series": ["Cd in conducting borides, oxides and phosphides, on a metal's site", "Guests in MoP, on the Mo site"], "method": "Plane-wave PAW DFT in our DFT code, in a neutral periodic cell of the ideal crystal, of fixed size, at 0 K, with no zero-point energy or spin–orbit coupling. The learned potential PET-OMat-S 1.0 proposed starting structures, and gives none of the values. r²SCAN relaxed them with quicker settings: a 2×2×2 k-mesh, a smearing of 0.2 eV, coarser grids, larger cores for a host's late metals, and plane waves that fade out around 390 eV. r²SCAN's energies are single points at those structures, on a 5×5×5 mesh (interpolated from a coarser one) with that cutoff at 450 eV and a search for lower electronic and magnetic states, and are extrapolated from a smearing of 0.1 eV to none. PBEsol, RPBE and optB86b-vdW gave single points on the coarse mesh, with spin only where r²SCAN has moments and with those structures stretched to each one's own lattice, and take r²SCAN's correction for the mesh.", "search": "The potential found 8 forms and tried 57 paths between them. r²SCAN then made 9 relaxations, screened the saddles that could matter by single points, and made 5 climbing-image elastic bands, from bent starts. No saddle's vibrations were calculated. The search allows one vacancy, within 5.8 Å of the guest, and at most one host atom on a wrong site, so it leaves out clusters of vacancies. This is diffusion through the perfect lattice, while in a real film grain boundaries are often much faster.", "definitions": "The migration barrier is the highest saddle of the lowest path found on which the guest can travel without end, over the defect's lowest form. The pair has to travel as a whole, so the vacancy must also get round the guest, or leave it and come back. A binding energy is positive where the two attract. The activation energies are the highest saddle over the lone guest on its site, with and without the cost of making the vacancy, and hold at low temperature while few guests are paired. But where a vacancy costs less than the binding energy, most guests on these sites are paired in equilibrium, so the one with equilibrium vacancies counts from the pair, and equals the migration barrier. Clusters aren't allowed for. A guest that prefers another sort of site has to pay that difference too. A removed host atom goes to a reservoir at either of two limits. Each is where the host meets that pure element (body-centred cubic Mo; black P) or, if that comes first, where the other element's vacancies cost nothing. Each method has its own limits, which are named as in r²SCAN. These are outer bounds, which ignore antisites, the host's other compounds and any that the guest would form. A relaxation volume is by how much the defect would swell the crystal at a fixed shape (which the bulk modulus also assumes), and directions are on the conventional cell's three axes.", "known_errors": "Against measurements, the main method's activation energies with equilibrium vacancies, taken at a pure element's chemical potential or midway between the two and not at these records' narrower limits, were 51% off on average (2.25 eV, and at worst 101% too high, for Mo in MoSi₂) for 10 cases in TiC, ZrC, NbC, NiAl, MoSi₂, TiSi₂, CoSi₂ and TiN, and 9 were too high. That misses our mark for the values. The other functionals erred alike. The cell's size and the search's limits explain a part. The rest, which wasn't tested, is probably that real samples are off stoichiometry, and diffuse by clusters of defects or along boundaries. So diffusion in a real film may be many decades faster. The barrier wasn't checked apart from the other terms. In tests, a final mesh 1.6 times as dense moved 9 barriers by 0.01 eV on average (0.4% of their size, and 0.03 eV at most), and 21 vacancies' formation energies by 0.03 eV on average (1.4% of their size, and 0.13 eV at most). Cells of twice the size moved 14 barriers by 0.09 eV on average (3.0% of their size, and 0.39 eV at most), and 12 vacancies' formation energies by 0.07 eV on average (2.3% of their size, and 0.29 eV at most). VASP in our DFT code's place moved 7 barriers by 0.01 eV on average (0.3% of their size, and 0.02 eV at most), and 4 vacancies' formation energies by 0.01 eV on average (0.3% of their size, and 0.02 eV at most). The search can miss a lower path or form. Of 53 routes that a test searched again, twice as hard and with other potentials, 4 ended with a saddle or a resting form over 0.1 eV lower, and 2 with one that much higher, by up to 23% of the barrier. Binding energies are less sure in proportion. The denser mesh moved 7 of them by 0.03 eV on average (9% of their size, and 0.06 eV at most), and the larger cells moved 10 by 0.04 eV (10%, and 0.14 eV at most).", "doubts": ["Some of these results are doubtful; see the notes after them."], "host": {"name": "MoP", "structure": "WC type", "space_group": "P-6m2 (187)", "r²SCAN lattice constants, Å": [3.236, 3.236, 3.181], "r²SCAN bulk modulus, GPa": 233, "supercell": "128 sites, at least 12.73 Å from their images", "formation energy, eV per atom": {"r²SCAN": -0.71, "PBEsol": -0.76, "RPBE": -0.63, "optB86b-vdW": -0.69}, "r²SCAN mean Bader charges, e": {"Mo": 0.81, "P": -0.81}, "r²SCAN chemical potentials, in eV from the pure elements'": {"Mo-rich": {"Mo": 0.0, "P": -1.41}, "P-rich": {"Mo": -1.41, "P": 0.0}}}, "values": {"migration barrier, eV": {"r²SCAN": 3.9, "PBEsol": 4.1, "RPBE": 3.76, "optB86b-vdW": 3.93}, "vacancy's formation energy, eV": {"against pure Mo": {"r²SCAN": 2.31, "PBEsol": 2.41, "RPBE": 2.08, "optB86b-vdW": 2.24}, "Mo-rich": {"r²SCAN": 2.31, "PBEsol": 2.41, "RPBE": 2.08, "optB86b-vdW": 2.24}, "P-rich": {"r²SCAN": 0.9, "PBEsol": 0.88, "RPBE": 0.82, "optB86b-vdW": 0.87}}, "activation energy with equilibrium vacancies, eV": {"Mo-rich": {"r²SCAN": 5.88, "PBEsol": 6.21, "RPBE": 5.51, "optB86b-vdW": 5.86}, "P-rich": {"r²SCAN": 4.46, "PBEsol": 4.68, "RPBE": 4.26, "optB86b-vdW": 4.49}}, "binding energy of the lowest pair, eV": {"r²SCAN": 0.33, "PBEsol": 0.3, "RPBE": 0.32, "optB86b-vdW": 0.3}, "activation energy at a fixed concentration of vacancies, eV": {"r²SCAN": 3.57, "PBEsol": 3.8, "RPBE": 3.44, "optB86b-vdW": 3.63}, "r²SCAN binding energy of a pair 5.6 Å apart, partly with the quicker settings, eV": 0.02, "the path's highest hop that moves the guest": {"in which": "the guest moves 3.02 Å", "its top over the lowest pair, eV": {"r²SCAN": 0.57, "PBEsol": 0.6, "RPBE": 0.54, "optB86b-vdW": 0.56}}, "directions": "That barrier is for travel within the (0 0 1) plane or any equivalent. A vacancy that goes further than 5.8 Å from the guest wasn't tried, and might open more directions at that barrier.", "migration barrier in all three dimensions (an upper bound), eV": {"r²SCAN": 5.54, "PBEsol": 5.84, "RPBE": 5.26, "optB86b-vdW": 5.59}, "agreement": "r²SCAN, PBEsol, RPBE and optB86b-vdW put the migration barrier from 3.76 to 4.10 eV, a spread of 9% of r²SCAN's value."}, "rates": {"about": "Each is log₁₀ of a rate in s⁻¹, as ν exp(−E/kT) with that functional's energy. ν is 8.4 THz, the frequency in a sine-shaped well of the limiting hop's r²SCAN height, length and mass. That leaves out the entropy and the number of equivalent hops, which can add two or more decades, and an error of 0.1 eV is 0.75 decades at 400 °C.", "one pair's passages over the highest saddle": {"100 °C": {"r²SCAN": -39.7, "PBEsol": -42.5, "RPBE": -37.9, "optB86b-vdW": -40.2}, "400 °C": {"r²SCAN": -16.3, "PBEsol": -17.8, "RPBE": -15.2, "optB86b-vdW": -16.5}, "800 °C": {"r²SCAN": -5.4, "PBEsol": -6.3, "RPBE": -4.7, "optB86b-vdW": -5.5}}}, "the lowest form, in r²SCAN": {"form": "The guest is on a site of Mo, 0.12 Å from its centre. Empty site: Mo (3.1 Å from the guest).", "guest's nearest atoms' distances, Å": {"P": [2.57, 2.57, 2.6, 2.6, 2.62, 2.62], "Mo": [3.15, 3.19, 3.19, 3.25, 3.28]}, "guest's Bader charge, e": 0.67, "guest's Bader volume, Å³": 14.5, "guest's moment, μB": 0.0, "relaxation volume, Å³": 6.9, "atoms around the guest (x y z from it, Å)": "P 1.62 -0.97 -1.74; P 1.62 -0.97 1.74; P -0.09 1.99 -1.67; P -0.09 1.99 1.67; P -1.79 -0.91 -1.69; P -1.79 -0.91 1.69; Mo 1.53 -2.75 0.00; Mo -0.11 0.05 -3.18; Mo -0.11 0.05 3.18; Mo -1.74 -2.75 0.00; Mo 1.52 2.90 0.00; Mo -1.73 2.88 0.00; Mo -3.38 0.06 0.00"}, "the highest saddle, in r²SCAN": {"on a hop in which": "an atom of Mo moves 1.67 Å", "that atom's nearest atoms' distances, Å": {"P": [2.29, 2.29, 2.53, 2.54, 2.92, 2.93], "Mo": [2.65]}, "guest's nearest atoms' distances, Å": {"P": [2.56, 2.56, 2.6, 2.6, 2.63, 2.63], "Mo": [3.14, 3.2, 3.2, 3.24, 3.26]}, "guest's Bader charge, e": 0.67, "guest's Bader volume, Å³": 14.5, "guest's moment, μB": 0.0, "relaxation volume, Å³": 13.6, "atoms around the guest (x y z from it, Å)": "P 1.64 -0.91 -1.74; P 1.64 -0.91 1.74; P -1.79 -0.86 -1.67; P -1.80 -0.86 1.67; P -0.10 2.00 -1.69; P -0.10 2.00 1.69; Mo 3.14 0.07 0.00; Mo -0.10 0.08 -3.20; Mo -0.10 0.08 3.20; Mo -1.81 -2.69 0.00; Mo 1.51 2.89 0.00; Mo -1.72 2.88 0.00; Mo -3.39 0.09 0.00"}, "path": {"about": "Energies here are r²SCAN's with the quicker settings, over form A, which is the lowest with the final ones. These hops can be repeated without end, and each round advances the guest by 2.8 Å along [1 -1 0] on average.", "forms": {"A": {"energy, eV": 0.0, "form": "The guest is on a site of Mo, 0.12 Å from its centre. Empty site: Mo (3.1 Å from the guest)."}, "B": {"energy, eV": 3.65, "form": "The guest is on a site of Mo, 0.13 Å from its centre. Empty or shared sites: Mo (3.1 Å from the guest), Mo (5.5 Å from the guest). An atom of Mo (4.4 Å from the guest) lies off the sites, 2.27 Å from an atom of P."}, "C": {"energy, eV": 0.34, "form": "The guest is on a site of Mo, 0.01 Å from its centre. Empty site: Mo (5.6 Å from the guest)."}}, "hops": [{"from": "A", "to": "B", "in which": "an atom of Mo moves 1.67 Å", "top, eV": 3.9}, {"from": "B", "to": "C", "in which": "an atom of Mo moves 1.66 Å", "top, eV": 3.92}, {"from": "C", "to": "B", "in which": "an atom of Mo moves 1.66 Å", "top, eV": 3.92}, {"from": "B", "to": "A", "in which": "an atom of Mo moves 1.67 Å", "top, eV": 3.9}, {"from": "A", "to": "A", "in which": "an atom of Mo moves 3.24 Å", "top, eV": 3.83}, {"from": "A", "to": "A", "in which": "the guest moves 3.02 Å", "top, eV": 0.58}]}, "notes_on_the_results": {"doubts": ["The final run for the highest saddle fell 0.10 eV into another electronic or magnetic state, and the atoms weren't relaxed again.", "With the final settings the highest saddle has forces of up to 0.96 eV/Å, so its energy may be a little high.", "The final run for another saddle fell 0.12 eV into another electronic or magnetic state, and the atoms weren't relaxed again."]}, "run_times": ["r²SCAN relaxation of the perfect supercell, in our DFT code (128 atoms): 72 s on 16 vCPUs (AMD EPYC).", "r²SCAN single points at the full cutoff, on the fine mesh with a search for lower electronic states, and on the coarse mesh, in our DFT code (128 atoms): 1,116 s on 16 vCPUs (Intel Xeon).", "single points in PBEsol, RPBE, optB86b-vdW, in our DFT code, 2 runs (127 to 128 atoms): 131 to 164 s each on 8 vCPUs (AMD EPYC).", "relaxations of a reference crystal or molecule in each functional, in our DFT code, 8 runs (1 to 8 atoms): 5 to 62 s each on 8 vCPUs (AMD EPYC, Intel Xeon 6975P-C, Intel Xeon Platinum 8488C).", "a search for forms and paths with the learned potential PET-OMat-S 1.0, which only proposes structures (127 atoms): 541 s on 8 vCPUs (AMD EPYC).", "a stretch of the search for the lowest path, which is many r²SCAN relaxations and elastic bands, in our DFT code (127 atoms): 129 s on one H100.", "r²SCAN single points at the full cutoff, on the fine mesh with a search for lower electronic states, and on the coarse mesh, in our DFT code, 7 runs (127 to 128 atoms): 33 to 72 s each on one H100.", "single points in PBEsol, RPBE, optB86b-vdW, in our DFT code, 2 runs (127 to 128 atoms): 10 to 123 s each on one H100.", "a search for single sites' forms with the learned potential PET-OMat-S 1.0, which only proposes structures, 2 runs (127 to 128 atoms): 53 to 412 s each on 4 vCPUs (AMD EPYC).", "r²SCAN relaxations of one site, in our DFT code, 2 runs (127 to 128 atoms): 73 to 139 s each on 8 vCPUs (AMD EPYC, AMD EPYC 9755).", "r²SCAN single points at the full cutoff, on the fine mesh with a search for lower electronic states, and on the coarse mesh, in our DFT code (127 atoms): 407 s on 32 vCPUs (AMD EPYC)."]}